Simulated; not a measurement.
{"formula": "La4Ga2Ge5", "space_group": "P2/m", "property": "electric field gradients and quadrupole couplings", "method": {"name": "r²SCAN", "program": "dft", "known_error": "In our tests on 74 crystals, 83 quadrupole couplings of various elements lay typically 10% from the measured ones, and within 25% four times in five, though small ones can be far off."}, "notes": ["The gradients are for atoms at rest. Vzz is the tensor's principal value of largest size. A coupling is the size of eQVzz/h, for the isotope's tabulated quadrupole moment Q (Stone, IAEA, INDC(NDS)-0833, 2021). A site's number counts its element's sites in the structure's order."], "caution": "Some of these results are doubtful; see the notes after them.", "structure": {"cell": {"a": 7.225, "b": 4.499, "c": 8.29, "beta": 91.55}, "sites": [["La", "2m", 0.2436, 0, 0.3717], ["La", "2m", 0.2645, 0, 0.8694], ["Ga", "2n", 0.4131, 0.5, 0.6246], ["Ge", "1b", 0, 0.5, 0], ["Ge", "2n", 0.0666, 0.5, 0.646], ["Ge", "2n", 0.3925, 0.5, 0.1195]], "relaxed_in": "r²SCAN", "starting_structure": "a guess, made by putting other elements into a known structure and scaling its cell"}, "values": {"sites": {"La1": {"Vzz_1e21_V_per_m2": -4.71, "asymmetry": 0.45, "isotope": "139La", "quadrupole_coupling_size_MHz": 23.5, "highest_NQR_line_MHz": 4.92}, "La2": {"Vzz_1e21_V_per_m2": -2.01, "asymmetry": 0.04, "isotope": "139La", "quadrupole_coupling_size_MHz": 10.0, "highest_NQR_line_MHz": 2.14}, "Ga": {"Vzz_1e21_V_per_m2": 3.03, "asymmetry": 0.52, "Vzz_axis": "at 88° to its shortest bond (to Ga)", "isotope": "69Ga", "quadrupole_coupling_size_MHz": 12.5, "highest_NQR_line_MHz": 6.54}, "Ge1": {"Vzz_1e21_V_per_m2": -22.4, "asymmetry": 0.91, "isotope": "73Ge", "quadrupole_coupling_size_MHz": 106, "highest_NQR_line_MHz": 16.5}, "Ge2": {"Vzz_1e21_V_per_m2": -11.0, "asymmetry": 0.83, "isotope": "73Ge", "quadrupole_coupling_size_MHz": 52.0, "highest_NQR_line_MHz": 8.17}, "Ge3": {"Vzz_1e21_V_per_m2": -9.58, "asymmetry": 0.31, "isotope": "73Ge", "quadrupole_coupling_size_MHz": 45.4, "highest_NQR_line_MHz": 7.51}}}, "ground_state": {"method": "r²SCAN", "program": "dft", "energy_above_hull_meV_per_atom": 35, "magnetic_order": "none"}, "notes_on_the_results": {"notes": ["By Löwdin's projections, Ga's p orbital along the axis of Vzz holds 0.70 electrons, and the two across it 0.81 each on average. These counts move charge from anions to cations, so they compare only between sites with like neighbours, and to about 0.03 electron. In our tests an imbalance of under 0.2 electron followed the gradient poorly.", "At La1, La2, Ge1, Ge2 and Ge3, a coarser mesh of k-points may change the gradient by up to a quarter, or by 0.04 × 10²¹ V/m² where it is small.", "Where the asymmetry is near 1, Vzz's sign and axis say little."]}, "run_times": {"this_property": ["r²SCAN single point with electric field gradients, 2 runs (11 atoms): 16 s (320 k-points) and 25 s (672 k-points) on 16 vCPUs (AMD EPYC).", "r²SCAN single point (11 atoms, 320 k-points): 24 s on 16 vCPUs (AMD EPYC).", "Together these used 17 vCPU-minutes."]}}